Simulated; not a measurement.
{"formula": "ZrIrSn", "space_group": "P-62c", "property": "Bader charges", "method": {"name": "r²SCAN, with Bader's analysis of the density", "program": "our DFT code", "known_error": "In our tests on over 100 crystals, our DFT code's and VASP's mean charges of an element differed by 0.01 e in the median, and by about 0.3 e at most, in perchlorates, where our DFT code's match a calculation with all the electrons."}, "notes": ["Sites are numbered by element in the order of the structure's list, and are given only where an element's atoms differ by 0.05 e or more.", "A Bader charge is not an oxidation state: in a salt it's usually smaller, and in an alloy it also counts how the atoms share the space.", "Our own script averages the atoms' charges, and gives any maximum of the density on a bond between two like atoms of a non-metal or metalloid to those atoms.", "Electrons between the atoms, as in an electride, count as an atom's unless the density has a maximum there.", "The values leave out spin–orbit coupling."], "structure": {"cell": {"a": 7.343, "c": 7.405}, "sites": [["Zr", "6h", 0.0185, 0.4045, 0.25], ["Ir", "2b", 0, 0, 0.25], ["Ir", "4f", "1/3", "2/3", 0.5385], ["Sn", "6g", 0.7299, 0, 0]], "relaxed_in": "r²SCAN", "starting_structure": "a calculated one from the Materials Project"}, "values": {"mean_charges_e": {"Zr": 1.69, "Ir": -1.85, "Sn": 0.16}, "charges_of_unlike_sites_e": {"Ir1": -1.67, "Ir2": -1.94}, "mean_basin_volumes_Å3": {"Zr": 14.0, "Ir": 24.3, "Sn": 19.3}}, "ground_state": {"method": "r²SCAN", "program": "our DFT code", "energy_above_hull_meV_per_atom": 0, "magnetic_order": "none"}, "notes_on_the_results": {"notes": ["The remaining notes are on the crystal's structure and ground state.", "Spin–orbit coupling takes the ground state's density of states at the Fermi level from 0.42 to 0.33 per eV per atom."]}, "run_times": {"this_property": ["Our DFT code, r²SCAN single point with Bader charges (18 atoms, 7×7×7 k-mesh): 22 s on 16 vCPUs (AMD EPYC)."]}}